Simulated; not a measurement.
{"subject": "A step of wet etching: the Si–Si bond of SiH₃–SiH₃, attacked in water by OH⁻, with 6 further water molecules", "context": "The cluster is a free molecule that stands for one site of silicon, with no lattice to hold it. The etchant is met in TMAH, KOH and ammonia baths. Clusters and etchants are crossed systematically, so this needn't be a workable etch, and one step's rate isn't a film's etch rate.", "cluster_smiles": "[SiH3:1][SiH3:2]", "etchant_smiles": "[OH-:3]", "numbered_atoms": "1 is the centre, 2 leaves it, and 3 or an atom like it attacks. Protons on N, O, S and halogens are free to move, so the names are of the starting forms.", "total_charge": -1, "method": {"search": "A learned potential (OrbMol-v2), with a correction for the solvent that we fitted to DFT, searched at random for the complexes, intermediates and saddles, with protons passing directly or by way of the other molecules. It kept only paths on which the named etchant breaks the named bond, though a water may bind the centre too, and which leave the cluster's other bonds whole. So an attack by another of the molecules, on another bond or on a capping group may be faster. Most of that search ran on a quicker network that we taught to copy the potential, which then refined the lowest. All structures are closed shells, so no path by way of radicals, or of the solid's own electrons and holes, was searched.", "structures_and_vibrations": "B3LYP-D4 in PySCF, in a C-PCM continuum of water with SMD's radii (but at least 2 Å for metals), then converged the lowest candidates, followed each saddle downhill to both its ends by relaxations in short steps, and gave the vibrations, by differences of its forces. Its basis is def2-SVP on H to F, and def2-TZVP on heavier atoms without the main groups' f functions, with diffuse functions on N, chalcogens and halogens. Every structure, vibration and energy here is from DFT or beyond. ", "energies": "Final energies are single points by PySCF, in the def2-TZVPD basis with density fitting, in SMD's continuum of water at 25 °C, with SMD18's radii for Br and I and at least 2 Å for each metal. Elements past Kr have def2's scalar-relativistic core potentials, and there is no other relativity, no spin–orbit coupling and no counterpoise correction. The second continuum is C-PCM, with 1.2 times the van der Waals radii (1.32 Å for H, and at least 2.4 Å for metals) and no surface tensions. The values in a vacuum are on the same structures. There most ions with two or more negative charges don't bind their last electrons, which only the basis holds in. CCSD(T) is a composite estimate of its basis limit in a vacuum, with ωB97M-V's solvation energy added: Hartree–Fock in quadruple zeta, MP2's correlation extrapolated from triple and quadruple zeta (both by PySCF), and Psi4's DLPNO-CCSD(T) less its local MP2 in triple zeta, with its normal cut-offs, but for a tight one on pairs and looser ones on triples. The bases are jun-cc-pV(n+d)Z for H, B to F and Al to Cl, cc-pwCVnZ for the d block, and aug-cc-pwCVnZ less its highest diffuse shell for the heavier p block, with core potentials from Cu on. The d block's outer cores and the heavier p block's d shells are correlated, and other cores are frozen. On 14 small reactions of ours, the local approximation was 0.014 eV (0.6% of their mean size) from canonical CCSD(T) on average, and at most 0.04 eV (3%), and bound every complex a little too weakly.", "charges_and_bond_orders": "Charges, Wiberg's bond orders (both in intrinsic atomic orbitals) and frontier levels are ωB97M-V's in SMD. Atoms are numbered by their lines in that point's own structure, and angles are in degrees.", "free_energies": "A free energy adds to each method's energy the zero-point and thermal terms of a rigid rotor and harmonic oscillator, with Grimme's free-rotor entropy for soft modes, at 1 mol/L. Each state is the lowest arrangement that was found for it, with no symmetry number or entropy of conformers, so values are for one bond. Changes of conformer and of hydrogen bonds, the moves of protons away from an intermediate's centre or within the reactants' and products' complexes, and a metal's uptake of water are all taken to be fast.", "barriers_and_rates": "The barrier is the largest rise in free energy along the path, from the separate reactants, their complex, or any intermediate that is reached before that rise's top. B3LYP-D4, with estimated thermal terms, judges which minima off the path are so reached. But where such a minimum seemed deep enough to raise the barrier, and its way in lay within about 30 kJ/mol of that top, ωB97M-V at 25 °C settles it for all methods. Every method's barrier is along the path that is lowest by ωB97M-V, which needn't be its own lowest. Rates are Eyring's, with no tunnelling or recrossing. The continuum is that of pure water at 25 °C at every temperature, which is a rough stand-in for a hot or concentrated bath, and its own entropy is counted in the energy. Bringing molecules together costs a gas's entropy here, so a barrier from the separate reactants probably grows too fast with temperature, by roughly 15 kJ/mol in 100 K, and these rates give no reliable activation energy."}, "known_errors": "These calculations missed their check against measurements, in every method. On 31 measured rates of molecules in water, ωB97M-V's barriers are 13 kJ/mol (17%) off on average, which is over a hundredfold in rate. It orders 49 of 53 clearly different pairs of molecules' rates rightly, but its differences are about as far off as the measured ones are large. Against 19 etch rates of Si, Ge and their compounds, each taken as one site's barrier, it's 27 kJ/mol (30%) off, and orders only 16 of 21 clear pairs rightly, so it doesn't predict selectivities. Its 22 activation energies are 30 kJ/mol (51%) too low on average. No molecule tested an oxidation, fluoride's attack on Si, or any bond of Si or Ge but Si–O, and nothing tested HfO₂, ZrO₂, a low-k film or any III–V compound but AlN. For Si–Si and Si–H bonds, ωB97M-V's barriers are 4 kJ/mol (5%) off on average against five etch rates of silicon, in baths with no oxidant. Water's own path also runs in such a bath, so a barrier above water's doesn't mean that this etchant slows the step. In our own tests, three new searches in place of the one, with an earlier and less thorough way of following them up, moved 102 barriers by 4 kJ/mol (6%) on average, 13 of them by over 10, and by at most 26. Converging and vibrating the structures again in a triple-zeta basis on every atom moved 21 smaller cases' barriers by 1.2 kJ/mol (1.4%) on average, and by at most 4. The forces leave out the grid's response. Adding it, on a finer grid, moved 34 structures' free energies by 0.3 kJ/mol on average (0.4% of a typical barrier), and by at most 3.", "separate_reactants": {"about": "The zero of every level is the cluster alone at 1 mol/L, and the etchant together with its waters at 1 mol/L, each in the continuum. The etchant's waters are arranged as in a further search, for forms with fewer hydrogen bonds, whose softer vibrations lower the free energy. ", "cluster": {"centre": "Si1", "centre's_charge": 0.39, "centre's_neighbours": [{"atoms": "Si1–Si2", "group": "SiH₃, which leaves", "length_ang": 2.348, "bond_order": 1.01, "charge": 0.39}, {"atoms": "Si1–H3", "group": "H", "length_ang": 1.487, "bond_order": 0.96, "charge": -0.13, "angle_from_the_leaving_atom": 110}, {"atoms": "Si1–H4", "group": "H", "length_ang": 1.487, "bond_order": 0.96, "charge": -0.13, "angle_from_the_leaving_atom": 110}, {"atoms": "Si1–H5", "group": "H", "length_ang": 1.487, "bond_order": 0.96, "charge": -0.13, "angle_from_the_leaving_atom": 110}], "highest_filled_eV": -10.248, "lowest_empty_eV": 1.155}, "etchant_with_its_waters": {"molecules": "OH⁻ + 6 H₂O", "highest_filled_eV": -10.06}}, "mechanism": "associative: the centre takes a new group, and the bond breaks afterwards", "lowest_path_found": [{"point": "the reactants' complex", "molecules": "Si₂H₆ + OH⁻ + 6 H₂O", "free_energy_at_25_C_kJ_per_mol": {"ωB97M-V": 33.5, "PBE0-D3(BJ)": 30.5, "r²SCAN-D4": 30.8, "LC-ωPBE-D3(BJ)": 34.0, "CCSD(T)": 37.6, "ωB97M-V in C-PCM": 35.1}, "energy_without_thermal_terms_by_ωB97M-V_kJ_per_mol": -25.0, "centre": "Si1", "centre's_charge": 0.38, "centre's_neighbours": [{"atoms": "Si1–Si2", "group": "SiH₃, which leaves", "length_ang": 2.347, "bond_order": 1.01, "charge": 0.38}, {"atoms": "Si1–H10", "group": "H", "length_ang": 1.48, "bond_order": 0.96, "charge": -0.13, "angle_from_the_leaving_atom": 111}, {"atoms": "Si1–H11", "group": "H", "length_ang": 1.488, "bond_order": 0.96, "charge": -0.13, "angle_from_the_leaving_atom": 110}, {"atoms": "Si1–H12", "group": "H", "length_ang": 1.487, "bond_order": 0.96, "charge": -0.13, "angle_from_the_leaving_atom": 110}]}, {"point": "saddle 1", "what": "Between the two ends of its descents, Si1–O3 forms and H20 moves from O3 to O5.", "unstable_mode_per_cm": "106i", "that_mode_mostly_changes": ["Si1–O3"], "free_energy_at_25_C_kJ_per_mol": {"ωB97M-V": 55.1, "PBE0-D3(BJ)": 54.4, "r²SCAN-D4": 54.6, "LC-ωPBE-D3(BJ)": 59.4, "CCSD(T)": 63.3, "ωB97M-V in C-PCM": 47.7}, "energy_without_thermal_terms_by_ωB97M-V_kJ_per_mol": -12.0, "centre": "Si1", "centre's_charge": 0.45, "centre's_neighbours": [{"atoms": "Si1–Si2", "group": "SiH₃, which leaves", "length_ang": 2.342, "bond_order": 0.99, "charge": 0.36}, {"atoms": "Si1–O3", "group": "OH", "length_ang": 2.273, "bond_order": 0.18, "charge": -0.89, "hydrogen_bonds_accepted": 2, "angle_from_the_leaving_atom": 82}, {"atoms": "Si1–H10", "group": "H", "length_ang": 1.484, "bond_order": 0.94, "charge": -0.16, "angle_from_the_leaving_atom": 118}, {"atoms": "Si1–H11", "group": "H", "length_ang": 1.533, "bond_order": 0.84, "charge": -0.24, "angle_from_the_leaving_atom": 100}, {"atoms": "Si1–H12", "group": "H", "length_ang": 1.487, "bond_order": 0.94, "charge": -0.15, "angle_from_the_leaving_atom": 117}], "other_changing_bonds": [{"atoms": "O3–H20", "length_ang": 1.497, "bond_order": 0.23}, {"atoms": "O5–H20", "length_ang": 1.042, "bond_order": 0.63}]}, {"point": "intermediate 1", "what": "an adduct", "molecules": "Si₂H₇O⁻ + 6 H₂O", "free_energy_at_25_C_kJ_per_mol": {"ωB97M-V": 47.3, "PBE0-D3(BJ)": 45.6, "r²SCAN-D4": 47.2, "LC-ωPBE-D3(BJ)": 54.4, "CCSD(T)": 55.5, "ωB97M-V in C-PCM": 41.2}, "energy_without_thermal_terms_by_ωB97M-V_kJ_per_mol": -27.8, "centre": "Si1", "centre's_charge": 0.56, "centre's_neighbours": [{"atoms": "Si1–Si2", "group": "SiH₃, which leaves", "length_ang": 2.354, "bond_order": 0.96, "charge": 0.31}, {"atoms": "Si1–O3", "group": "OH", "length_ang": 1.903, "bond_order": 0.36, "charge": -0.89, "hydrogen_bonds_accepted": 2, "angle_from_the_leaving_atom": 95}, {"atoms": "Si1–H10", "group": "H", "length_ang": 1.583, "bond_order": 0.76, "charge": -0.3, "angle_from_the_leaving_atom": 87}, {"atoms": "Si1–H11", "group": "H", "length_ang": 1.501, "bond_order": 0.87, "charge": -0.21, "angle_from_the_leaving_atom": 121}, {"atoms": "Si1–H12", "group": "H", "length_ang": 1.5, "bond_order": 0.9, "charge": -0.19, "angle_from_the_leaving_atom": 118}]}, {"point": "saddle 2", "what": "Between the two ends of its descents, Si1–Si2 breaks.", "unstable_mode_per_cm": "57i", "that_mode_mostly_changes": ["Si1–Si2"], "free_energy_at_25_C_kJ_per_mol": {"ωB97M-V": 48.3, "PBE0-D3(BJ)": 53.4, "r²SCAN-D4": 56.9, "LC-ωPBE-D3(BJ)": 68.4, "CCSD(T)": 59.2, "ωB97M-V in C-PCM": 44.1}, "energy_without_thermal_terms_by_ωB97M-V_kJ_per_mol": -19.4, "centre": "Si1", "centre's_charge": 0.87, "centre's_neighbours": [{"atoms": "Si1–Si2", "group": "SiH₃, which leaves", "length_ang": 2.98, "bond_order": 0.38, "charge": -0.16}, {"atoms": "Si1–O3", "group": "OH", "length_ang": 1.73, "bond_order": 0.58, "charge": -0.9, "hydrogen_bonds_accepted": 1, "angle_from_the_leaving_atom": 173}, {"atoms": "Si1–H10", "group": "H", "length_ang": 1.472, "bond_order": 0.91, "charge": -0.18, "angle_from_the_leaving_atom": 84}, {"atoms": "Si1–H11", "group": "H", "length_ang": 1.479, "bond_order": 0.9, "charge": -0.19, "angle_from_the_leaving_atom": 83}, {"atoms": "Si1–H12", "group": "H", "length_ang": 1.483, "bond_order": 0.89, "charge": -0.18, "angle_from_the_leaving_atom": 70}]}, {"point": "intermediate 2", "what": "an intermediate with the bond broken and a new group on the centre", "molecules": "SiH₄O + SiH₃⁻ + 6 H₂O", "free_energy_at_25_C_kJ_per_mol": {"ωB97M-V": 31.8, "PBE0-D3(BJ)": 37.3, "r²SCAN-D4": 35.8, "LC-ωPBE-D3(BJ)": 56.5, "CCSD(T)": 41.3, "ωB97M-V in C-PCM": 25.8}, "energy_without_thermal_terms_by_ωB97M-V_kJ_per_mol": -37.5, "centre": "Si1", "centre's_charge": 1.01, "centre's_neighbours": [{"atoms": "Si1–Si2", "group": "SiH₃, which leaves", "length_ang": 4.271, "bond_order": 0, "charge": -0.23}, {"atoms": "Si1–O3", "group": "OH", "length_ang": 1.659, "bond_order": 0.75, "charge": -0.89, "hydrogen_bonds_accepted": 2, "angle_from_the_leaving_atom": 41}, {"atoms": "Si1–H10", "group": "H", "length_ang": 1.481, "bond_order": 0.93, "charge": -0.17, "angle_from_the_leaving_atom": 148}, {"atoms": "Si1–H11", "group": "H", "length_ang": 1.485, "bond_order": 0.91, "charge": -0.18, "angle_from_the_leaving_atom": 88}, {"atoms": "Si1–H12", "group": "H", "length_ang": 1.485, "bond_order": 0.91, "charge": -0.18, "angle_from_the_leaving_atom": 88}]}, {"point": "saddle 3", "what": "Between the two ends of its descents, H23 moves from O3 to Si2.", "unstable_mode_per_cm": "885i", "that_mode_mostly_changes": ["O3–H23", "Si2–H23"], "free_energy_at_25_C_kJ_per_mol": {"ωB97M-V": 33.0, "PBE0-D3(BJ)": 34.4, "r²SCAN-D4": 27.7, "LC-ωPBE-D3(BJ)": 53.7, "CCSD(T)": 43.1, "ωB97M-V in C-PCM": 27.0}, "energy_without_thermal_terms_by_ωB97M-V_kJ_per_mol": -27.5, "centre": "Si1", "centre's_charge": 1.01, "centre's_neighbours": [{"atoms": "Si1–Si2", "group": "SiH₃, which leaves", "length_ang": 4.14, "bond_order": 0, "charge": -0.05}, {"atoms": "Si1–O3", "group": "OH", "length_ang": 1.642, "bond_order": 0.79, "charge": -0.94, "hydrogen_bonds_accepted": 2, "angle_from_the_leaving_atom": 40}, {"atoms": "Si1–H10", "group": "H", "length_ang": 1.488, "bond_order": 0.91, "charge": -0.19, "angle_from_the_leaving_atom": 125}, {"atoms": "Si1–H11", "group": "H", "length_ang": 1.488, "bond_order": 0.9, "charge": -0.19, "angle_from_the_leaving_atom": 125}, {"atoms": "Si1–H12", "group": "H", "length_ang": 1.489, "bond_order": 0.91, "charge": -0.19, "angle_from_the_leaving_atom": 70}], "other_changing_bonds": [{"atoms": "Si2–H23", "length_ang": 1.899, "bond_order": 0.47}, {"atoms": "O3–H23", "length_ang": 1.176, "bond_order": 0.45}]}, {"point": "the products' complex", "molecules": "SiH₃O⁻ + SiH₄ + 6 H₂O", "free_energy_at_25_C_kJ_per_mol": {"ωB97M-V": -75.7, "PBE0-D3(BJ)": -56.1, "r²SCAN-D4": -69.2, "LC-ωPBE-D3(BJ)": -59.6, "CCSD(T)": -68.9, "ωB97M-V in C-PCM": -78.3}, "energy_without_thermal_terms_by_ωB97M-V_kJ_per_mol": -137.8, "centre": "Si1", "centre's_charge": 1.0, "centre's_neighbours": [{"atoms": "Si1–Si2", "group": "SiH₄, which leaves", "length_ang": 4.046, "bond_order": 0, "charge": 0.57}, {"atoms": "Si1–O3", "group": "O", "length_ang": 1.613, "bond_order": 0.89, "charge": -1.03, "hydrogen_bonds_accepted": 3}, {"atoms": "Si1–H10", "group": "H", "length_ang": 1.497, "bond_order": 0.88, "charge": -0.22}, {"atoms": "Si1–H11", "group": "H", "length_ang": 1.496, "bond_order": 0.89, "charge": -0.21}, {"atoms": "Si1–H12", "group": "H", "length_ang": 1.496, "bond_order": 0.89, "charge": -0.2}]}], "barrier": {"at_25_C_kJ_per_mol": {"ωB97M-V": 55.1, "PBE0-D3(BJ)": 54.4, "r²SCAN-D4": 56.9, "LC-ωPBE-D3(BJ)": 68.4, "CCSD(T)": 63.3, "ωB97M-V in C-PCM": 47.7}, "range_over_the_methods_kJ_per_mol": 20.7, "that_range_as_percent_of_ωB97M-V's_barrier": 38, "by_ωB97M-V_it_runs": "from the separate reactants to saddle 1", "its_parts_by_ωB97M-V_kJ_per_mol": {"energy_in_a_vacuum": -30.9, "the_continuum": 18.9, "zero_point_energy": 11.7, "thermal_enthalpy": -4.0, "minus_T_times_entropy": 59.3}, "the_same_rise_by_the_structures'_B3LYP-D4_kJ_per_mol": 62.5}, "rates": [{"celsius": 25, "barrier_by_ωB97M-V_kJ_per_mol": 55.1, "log10_of_the_rate_per_second_with_1_mol_per_L_of_etchant": {"ωB97M-V": 3.1, "PBE0-D3(BJ)": 3.3, "r²SCAN-D4": 2.8, "LC-ωPBE-D3(BJ)": 0.8, "CCSD(T)": 1.7, "ωB97M-V in C-PCM": 4.4}, "log10_of_the_dilute_rate_constant_from_the_separate_reactants_by_ωB97M-V_L_per_mol_s": 3.1}, {"celsius": 80, "barrier_by_ωB97M-V_kJ_per_mol": 66.0, "log10_of_the_rate_per_second_with_1_mol_per_L_of_etchant": {"ωB97M-V": 3.1, "PBE0-D3(BJ)": 3.2, "r²SCAN-D4": 3.0, "LC-ωPBE-D3(BJ)": 1.3, "CCSD(T)": 1.9, "ωB97M-V in C-PCM": 4.2}}], "net_reaction": {"about": "That bond's reaction with the neutral reagent, between separate molecules in the continuum with no explicit water, each at 1 mol/L but for water, which is pure. Against eight measured equilibria, ωB97M-V's net reactions are 28 kJ/mol (109%) too favourable for the four in which HF replaces a borate's OH, and 6 (47%) off on average for the rest.", "smiles": "O + [SiH3][SiH3] >> O[SiH3] + [SiH4]", "free_energy_at_25_C_kJ_per_mol": {"ωB97M-V": -83.8, "PBE0-D3(BJ)": -62.8, "r²SCAN-D4": -75.6, "LC-ωPBE-D3(BJ)": -70.0, "CCSD(T)": -78.4, "ωB97M-V in C-PCM": -87.9}, "energy_without_thermal_terms_by_ωB97M-V_kJ_per_mol": -70.2}, "starts_in_the_search": 8514, "series": ["Si–SiH₃, with H or SiH₃ on the centre, in which what changes is the number of SiH₃ groups on the centre", "Si–SiH₃, with H or OH on the centre, in which what changes is the number of OH groups on the centre", "Si–SiH₃, with H or F on the centre, in which what changes is the number of F groups on the centre", "MH₃–M′H₃, in which what changes is the elements M and M′", "Si–SiH₃, with H or NH₂ on the centre, in which what changes is the number of NH₂ groups on the centre", "SiH₃–SiH₃ with each etchant"], "structures_ang": {"the separate cluster": ["Si 0.959 0.636 -0.232", "Si -0.959 -0.636 0.233", "H 0.786 1.385 -1.506", "H 1.211 1.614 0.860", "H 2.148 -0.247 -0.360", "H -1.225 -1.594 -0.873", "H -0.777 -1.407 1.492", "H -2.143 0.249 0.387"], "the reactants' complex": ["Si -1.137 -1.754 -1.619", "Si 1.015 -2.682 -1.746", "O 1.173 1.371 -1.589", "O -2.121 -0.432 2.309", "O 1.725 0.316 0.699", "O -1.751 2.136 1.261", "O -1.403 2.185 -1.510", "O 0.871 2.325 2.093", "O 0.457 -1.464 2.096", "H -1.203 -0.678 -0.605", "H -2.116 -2.814 -1.253", "H -1.526 -1.196 -2.941", "H 1.445 -3.194 -0.418", "H 1.022 -3.816 -2.709", "H 2.002 -1.671 -2.208", "H 1.375 0.722 -2.278", "H -1.221 -0.826 2.223", "H -2.033 0.461 1.903", "H 2.681 0.197 0.784", "H 1.415 0.917 -0.700", "H -1.673 2.152 0.279", "H -0.823 2.252 1.582", "H -0.456 1.886 -1.582", "H -1.401 3.103 -1.819", "H 1.258 1.529 1.578", "H 0.942 2.082 3.028", "H 0.981 -0.801 1.521", "H 0.504 -2.308 1.624"], "saddle 1": ["Si -0.887 -1.515 -1.911", "Si 1.216 -2.546 -1.900", "O 0.383 0.332 -1.539", "O -2.165 -0.211 2.439", "O 1.641 0.334 0.664", "O -1.640 2.346 1.464", "O -1.457 2.148 -1.272", "O 1.068 2.533 2.135", "O 0.308 -1.523 2.131", "H -1.446 -1.036 -0.623", "H -1.790 -2.739 -2.112", "H -1.268 -0.763 -3.136", "H 1.809 -2.548 -0.534", "H 1.174 -3.972 -2.342", "H 2.185 -1.853 -2.795", "H 0.953 0.530 -2.297", "H -1.315 -0.691 2.323", "H -1.993 0.689 2.076", "H 2.569 0.112 0.499", "H 1.171 0.335 -0.266", "H -1.592 2.297 0.476", "H -0.704 2.467 1.746", "H -0.713 1.464 -1.412", "H -1.118 2.974 -1.647", "H 1.344 1.732 1.617", "H 1.216 2.295 3.063", "H 0.832 -0.882 1.582", "H 0.222 -2.309 1.571"], "intermediate 1": ["Si -0.570 -1.105 -2.079", "Si 1.688 -0.836 -2.686", "O -0.205 -1.634 -0.289", "O -2.285 -1.356 1.344", "O -1.085 2.350 -0.013", "O 1.661 -0.212 1.080", "O 1.652 2.283 -0.160", "O 0.715 0.588 3.478", "O -1.753 1.158 2.351", "H -0.931 -0.596 -3.534", "H -1.335 0.030 -1.463", "H -1.226 -2.430 -2.331", "H 1.941 -1.473 -4.015", "H 1.987 0.618 -2.876", "H 2.748 -1.354 -1.769", "H 0.134 -2.542 -0.246", "H -3.082 -1.399 0.794", "H -1.521 -1.489 0.707", "H -1.322 1.954 0.868", "H -1.286 1.639 -0.647", "H 1.722 0.652 0.611", "H 0.968 -0.724 0.580", "H 0.664 2.365 -0.134", "H 1.870 2.196 -1.100", "H 0.676 -0.177 4.073", "H 1.091 0.236 2.625", "H -2.010 0.267 2.007", "H -0.905 0.991 2.826"], "saddle 2": ["Si 0.336 0.659 1.698", "Si 2.262 -1.474 2.485", "O -0.859 1.883 1.440", "O -0.757 -1.725 -1.998", "O -2.442 1.473 -0.689", "O -2.947 -1.224 -0.305", "O 1.906 1.146 -1.967", "O 1.783 -1.399 -0.953", "O -0.734 0.939 -2.844", "H -0.380 -0.437 1.027", "H 1.528 1.225 1.031", "H 0.432 0.591 3.176", "H 3.254 -2.546 2.039", "H 1.526 -2.296 3.536", "H 3.188 -0.704 3.417", "H -0.618 2.792 1.678", "H -0.757 -0.826 -2.405", "H -1.500 -1.676 -1.355", "H -3.163 2.119 -0.729", "H -1.893 1.721 0.102", "H -2.847 -0.246 -0.402", "H -2.733 -1.399 0.624", "H 2.002 1.752 -1.217", "H 1.930 0.241 -1.562", "H 0.850 -1.590 -1.220", "H 1.775 -1.345 0.030", "H -1.324 1.227 -2.113", "H 0.182 1.120 -2.527"], "intermediate 2": ["Si -0.763 1.117 3.286", "Si 2.644 0.595 0.763", "O -0.420 0.576 1.756", "O -2.405 -0.770 -1.590", "O -1.534 1.607 -0.624", "O 1.166 -2.482 -0.672", "O 0.696 1.502 -2.284", "O -1.174 -1.897 0.668", "O 0.080 -1.126 -2.857", "H -2.229 0.999 3.463", "H -0.354 2.534 3.457", "H -0.071 0.297 4.312", "H 3.195 -0.746 0.274", "H 3.886 1.041 1.520", "H 2.921 1.368 -0.528", "H -1.713 -1.614 -0.103", "H -0.851 -1.073 -2.548", "H -3.329 -0.780 -1.881", "H -0.731 1.661 -1.197", "H -1.189 1.298 0.242", "H 0.355 -2.311 -0.128", "H 1.847 -1.902 -0.286", "H 0.580 0.596 1.474", "H 1.471 1.494 -1.695", "H -2.220 0.152 -1.267", "H -0.944 -1.052 1.115", "H 0.554 0.552 -2.526", "H 0.533 -1.635 -2.143"], "saddle 3": ["Si -0.760 1.096 3.212", "Si 2.576 0.488 0.837", "O -0.372 0.572 1.705", "O -2.419 -0.642 -1.591", "O -1.416 1.670 -0.602", "O 1.052 -2.553 -0.711", "O 0.786 1.485 -2.316", "O -1.212 -1.827 0.664", "O 0.039 -1.109 -2.871", "H -1.480 0.040 3.976", "H -1.641 2.295 3.155", "H 0.471 1.458 3.967", "H 3.098 -0.871 0.400", "H 3.713 0.920 1.737", "H 2.919 1.284 -0.411", "H -1.755 -1.533 -0.099", "H -0.886 -1.011 -2.557", "H -3.340 -0.591 -1.887", "H -0.625 1.700 -1.191", "H -1.068 1.321 0.254", "H 0.261 -2.329 -0.156", "H 1.779 -2.041 -0.317", "H 0.766 0.554 1.411", "H 1.561 1.447 -1.730", "H -2.179 0.265 -1.258", "H -0.934 -0.980 1.093", "H 0.597 0.540 -2.548", "H 0.469 -1.648 -2.165"], "the products' complex": ["Si -0.703 1.147 2.383", "Si 3.114 1.040 1.046", "O -0.900 0.414 0.960", "O -1.887 -2.176 -1.499", "O -0.425 1.727 -1.280", "O -3.245 -0.194 -0.083", "O 1.927 -1.432 -1.673", "O 0.138 -1.917 0.414", "O -0.336 -0.406 -3.045", "H 0.328 2.232 2.333", "H -0.261 0.205 3.458", "H -1.961 1.791 2.877", "H 4.331 0.454 0.430", "H 3.519 2.031 2.074", "H 2.310 1.716 0.000", "H 0.268 -2.421 1.230", "H -0.927 -1.052 -2.594", "H -2.480 -1.509 -1.078", "H 0.463 2.106 -1.206", "H -0.574 1.249 -0.406", "H -3.503 0.559 -0.636", "H -2.379 0.084 0.348", "H 2.317 -0.034 1.682", "H 1.418 -1.653 -0.862", "H -1.172 -2.277 -0.832", "H -0.234 -1.017 0.692", "H -0.380 0.394 -2.467", "H 1.235 -1.062 -2.264"]}, "run_times": ["search by a learned potential (OrbMol-v2) plus a model of solvation (28 atoms): 840 s on 32 vCPUs (AMD EPYC).", "convergence of saddles, with the descents to their ends, by B3LYP-D4 in C-PCM water, in PySCF, 4 runs (28 atoms): 539 to 738 s each on 8 vCPUs (AMD EPYC).", "relaxation of the lowest candidates by B3LYP-D4 in C-PCM water, in PySCF, 4 runs (28 atoms): 328 to 531 s each on 8 vCPUs (AMD EPYC).", "vibrations by B3LYP-D4 in C-PCM water, in PySCF, 8 runs (20 to 28 atoms): 323 to 930 s each on 16 vCPUs (AMD EPYC, Intel Xeon).", "def2-TZVPD single points in PySCF, in four functionals in SMD water, and in ωB97M-V also in C-PCM and a vacuum, 14 runs (3 to 28 atoms): 18 to 906 s each on 4 vCPUs (AMD EPYC, Intel Xeon).", "search by a learned potential (OrbMol-v2) plus a model of solvation, 4 runs (3 to 8 atoms): 10 to 21 s each on 4 vCPUs (AMD EPYC).", "relaxation of the lowest candidates by B3LYP-D4 in C-PCM water, in PySCF, 5 runs (3 to 20 atoms): 15 to 267 s each on 4 vCPUs (AMD EPYC).", "vibrations by B3LYP-D4 in C-PCM water, in PySCF, 4 runs (3 to 8 atoms): 7 to 44 s each on 4 vCPUs (AMD EPYC).", "search by a learned potential (OrbMol-v2) plus a model of solvation (20 atoms): 803 s on 16 vCPUs (AMD EPYC)."]}